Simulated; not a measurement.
{"formula": "Ba2CuWO6", "space_group": "I4/mmm", "property": "electric field gradients and quadrupole couplings", "method": {"name": "r²SCAN", "program": "dft", "known_error": "In our tests on 74 crystals, none a known magnet or with a U, 83 quadrupole couplings lay typically 10% from the measured ones, but small ones can be far off, and in four salts with nearly degenerate d orbitals Fe's Mössbauer splittings were mostly 1.6 to 3 times too large."}, "notes": ["The gradients are for atoms at rest. Vzz is the tensor's principal value of largest size. A coupling is the size of eQVzz/h, for the isotope's tabulated quadrupole moment Q (Stone, IAEA, INDC(NDS)-0833, 2021). A site's number counts its element's sites in the structure's order.", "Spin–orbit coupling is left out, which can move the gradients at and beside W. In our tests it moved some heavy elements' by next to nothing, and Bi's in Bi₂Se₃ by over half.", "We haven't compared a gradient at W with measurement, so the known error doesn't cover it.", "The gradients are those of the magnetic state, whose order, uneven filling of the orbitals or slight distortion can give a site a gradient or an asymmetry that the structure's symmetry forbids. Where it makes a site's atoms differ, the largest is given. An NQR line leaves out the hyperfine field of that order, which would split it.", "The remaining notes are on the crystal's structure and ground state.", "A measured crystal that otherwise matches it is reported with a distortion to a lower symmetry, which the calculated one lacks.", "r²SCAN can choose the wrong magnetic order, or give one to a crystal that really has none."], "caution": "The crystal's structure or ground state is in some doubt; see the notes after the results.", "values": {"sites": {"Ba": {"Vzz_1e21_V_per_m2": 0.45, "asymmetry": 0.0, "isotope": "137Ba", "quadrupole_coupling_size_MHz": 2.56, "highest_NQR_line_MHz": 1.28}, "Cu": {"Vzz_1e21_V_per_m2": -16.0, "asymmetry": 0.0, "Vzz_axis": "along c", "isotope": "63Cu", "quadrupole_coupling_size_MHz": 85.3, "highest_NQR_line_MHz": 42.7}, "W": {"Vzz_1e21_V_per_m2": -16.7, "asymmetry": 0.02}, "O1": {"Vzz_1e21_V_per_m2": 0.7, "asymmetry": 0.01, "isotope": "17O", "quadrupole_coupling_size_MHz": 0.433, "highest_NQR_line_MHz": 0.13}, "O2": {"Vzz_1e21_V_per_m2": 5.69, "asymmetry": 0.21, "isotope": "17O", "quadrupole_coupling_size_MHz": 3.52, "highest_NQR_line_MHz": 1.05}}}, "structure": {"cell": {"a": 5.543, "c": 8.779}, "sites": [["Ba", "4d", 0, 0.5, 0.25], ["Cu", "2a", 0, 0, 0], ["W", "2b", 0, 0, 0.5], ["O", "4e", 0, 0, 0.2821], ["O", "8h", 0.2536, 0.2536, 0]], "relaxed_in": "r²SCAN", "starting_structure": "a calculated one from the Materials Project"}, "ground_state": {"method": "r²SCAN", "program": "dft", "energy_above_hull_meV_per_atom": 12, "magnetic_order": "antiferromagnetic"}, "notes_on_the_results": {"notes": ["By Löwdin's projections, Cu's d orbitals hold 9.27 electrons, and dxy + dx²−y² − (dxz + dyz)/2 − dz² is −0.63, with z along the axis of Vzz. These counts move charge from anions to cations, so they compare only between sites with like neighbours, and to about 0.03 electron. A positive imbalance makes Vzz more positive, but uneven p orbitals, which aren't counted, often outweigh it.", "The remaining notes are on the crystal's structure and ground state.", "Without a U, the gap in r²SCAN of a compound with moments on an open d shell can be several times too narrow."]}, "run_times": {"this_property": ["r²SCAN single point with electric field gradients (20 atoms, 192 k-points, spin-polarised): 26 s on 16 vCPUs (AMD EPYC).", "r²SCAN single point (20 atoms, 192 k-points, spin-polarised): 26 s on 16 vCPUs (AMD EPYC).", "Together these used 14 vCPU-minutes."]}}